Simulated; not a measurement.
{"formula": "BaP2O6", "space_group": "P2_12_12_1", "property": "pair of antisites", "of": {"defect": "O and P on each other's sites", "ends_as": "another defect, in which an exchanged atom lies far from the site that it was given", "charge": 0}, "method": {"name": "r²SCAN supercell, relaxed in a fixed cell", "program": "dft", "known_error": "It wasn't checked against measurement; in our tests larger cells changed it by up to 0.52 eV, and may change it by more where the two atoms aren't neighbours or leave their sites."}, "notes": ["Two nearby atoms of unlike elements, from among O and P, were exchanged in a supercell of 108 atoms that repeats every 9.5 Å, and all atoms were relaxed in the fixed cell.", "Only the neutral defect was calculated, though in a crystal with a gap a charged one may cost less.", "An element's sites are numbered in the order in which the structure lists them.", "The remaining notes are on the crystal's structure and ground state.", "The gap in r²SCAN is typically 20 to 30% too narrow, by our tests."], "caution": "Some of these results are doubtful; see the notes after them.", "structure": {"cell": {"a": 4.511, "b": 8.35, "c": 13.434}, "sites": [["Ba", "4a", 0.0107, 0.0554, 0.124], ["P", "4a", 0.0368, 0.3234, 0.6536], ["P", "4a", 0.0412, 0.9711, 0.3952], ["O", "4a", -0.0003, 0.868, 0.7402], ["O", "4a", 0.0249, 0.882, 0.2994], ["O", "4a", 0.0309, 0.66, 0.8829], ["O", "4a", 0.0384, 0.3814, 0.0127], ["O", "4a", 0.1319, 0.6391, 0.1155], ["O", "4a", 0.1342, 0.9558, 0.9154]], "relaxed_in": "r²SCAN", "starting_structure": "a measured one from the Crystallography Open Database"}, "values": {"energy_to_exchange_two_nearby_atoms_eV": 7.2}, "ground_state": {"method": "r²SCAN", "program": "dft", "energy_above_hull_meV_per_atom": 0, "magnetic_order": "none"}, "notes_on_the_results": {"notes": ["Those differ slightly, which adds to the error of any difference between the runs, and can by itself fail a check.", "The cheapest pair that stays exchanged is O2–P2 (1.49 Å), whose exchange takes 7.20 eV.", "The exchanged P ends 0.8 Å and the exchanged O ends 1.1 Å from the site that it was given, so the energy is that of what the swap turns into, and not of a plain pair of antisites. The distances that shorten by 0.4 Å or more, to under 3.6 Å, are 1 Ba–O from 2.98 to 2.49 Å, 1 O–P from 3.10 to 1.63 Å, 1 O–P from 2.53 to 1.64 Å, 1 Ba–O from 3.49 to 2.68 Å, 2 P–P from 3.40 to 2.87 Å, 1 O–O from 3.45 to 2.45 Å and 12 more, which may include new bonds. In all, 3 O and 1 P move by 0.8 to 1.4 Å.", "The crystal's gap in r²SCAN is 6.24 eV, and the swap leaves 4.0 electrons in it, about 1.3 eV above the valence band, and 2.0 empty states in it, about 5.3 eV above the valence band. Further filled levels lie up to about 0.2 eV above the valence band.", "A learned potential (PET-OMat) finds that O2–P2 (1.49 Å) goes back, so DFT started that pair from the undistorted crystal. Also relaxed: O1–P1 (1.48 Å), 0.37 eV higher; O4–P2 (3.84 Å), 2.21 eV higher; O2–P1 (3.63 Å), 3.06 eV higher; O1–P1 (3.98 Å), 3.58 eV higher; O5–P1 (3.08 Å), 3.70 eV higher; O1–P2 (3.23 Å), 4.03 eV higher; O6–P2 (1.61 Å), 4.95 eV higher; O5–P2 (1.61 Å), 5.41 eV higher; O2–P1 (3.36 Å), 8.21 eV higher. O2–P1 (3.27 Å), O3–P1 (1.48 Å), O5–P1 (1.61 Å), O4–P2 (1.49 Å), O6–P1 (1.64 Å), O3–P2 (3.39 Å) and O3–P1 (4.17 Å) don't count, since on relaxing one of the two atoms goes back to its own site. But the exchange of O2–P1 (3.27 Å) then leaves another defect, with an atom of P 1.0 Å from the nearest P site. That takes only about 1.9 eV, on the relaxation's k-points and with no further check, so the crystal may disorder more easily than its swap suggests. O4–P2 (3.84 Å), which is much dearer, fails a check, so its own energy is unsure. Of the 49 atoms over 5.1 Å away, it moves 25 by more than the 0.5 Å that is allowed. The largest such move is O's 0.80 Å, so the supercell may be too small for it, or the crystal unstable. Further pairs were relaxed only with that potential, which puts O4–P2 (4.24 Å), O3–P2 (3.64 Å), O4–P1 (3.65 Å) and 14 more higher, though it can misrank them. The relaxation kept any symmetry that the pair has, which may be all that stops its atoms from going back."]}, "run_times": {"this_property": ["The learned potential PET-OMat, relaxations of a supercell with an antisite pair, 2 runs (108 atoms): 6.2 min (18 defect positions) and 7.3 min (16 defect positions) on 16 vCPUs (AMD EPYC).", "r²SCAN relaxation in a fixed cell, 24 runs (108 atoms, 6 k-points): from 51 s (7 steps) to 3.7 min (spin-polarised, 14 steps) on 16 vCPUs, summing to 51 min.", "r²SCAN single point, 36 runs (108 atoms): from 29 s to 1.7 min (both of those: 6 k-points, spin-polarised) on 16 vCPUs, summing to 30 min.", "r²SCAN single point, 2 runs (36 atoms): 34 s (18 k-points) and 63 s (36 k-points) on 4 vCPUs (AMD EPYC).", "r²SCAN single point, 4 runs (108 atoms, 6 k-points, spin-polarised): 3.0 to 8.1 min each on 16 vCPUs (AMD EPYC), summing to 23 min.", "Together these used 31 vCPU-hours.", "Its runs, timed or not, include those on the perfect crystal."]}}